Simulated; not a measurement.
{"formula": "CoRhAsO6", "space_group": "P-31c", "property": "relaxed structure and formation energy", "method": {"name": "r²SCAN+U (U = 2.3 eV on Co)", "program": "dft", "known_error": "On oxides and halides with a U in our tests, it missed measured formation enthalpies by 0.03 eV per atom and volumes by 1% on average. Its competing phases and elements may have used one too. Put on one zero, their energies agreed within 0.13 meV per atom in nine of ten, but about one magnetic run in fifty ended in another state."}, "notes": ["A learned potential took the relaxation's first steps, and DFT finished it. No distortion of lower symmetry was looked for, except any that an order of spins or orbitals brings, so the crystal may be unstable against one.", "The hull is built from a list of measured and predicted phases of these elements, in the same method. Most of those were relaxed by a learned potential and then loosely by DFT, which in a few left the potential's cell as it was.", "The energies of the metals with a U, and of O₂, F₂ and Cl₂, each have a shift that is fitted to measured formation enthalpies.", "Our list of phases has no other structure of this formula, so none was compared.", "The calculation leaves out spin–orbit coupling, which is strong on Rh, and can change or remove the moments, and with them the order and any gap.", "r²SCAN+U can choose the wrong magnetic order, or give one to a crystal that really has none."], "caution": "Some of these results are doubtful; see the notes after them.", "values": {"formation_energy_eV_per_atom": -1.164, "energy_above_hull_meV_per_atom": 78, "band_gap_eV": 0.0, "states_at_fermi_level_per_eV_per_atom": 0.04, "unenhanced_sommerfeld_coefficient_mJ_per_K2_per_mol_of_atoms": 0.1, "density_g_per_cm3": 6.0, "volume_Å3_per_atom": 10.22, "magnetic_order": "ferromagnetic", "kind_of_order_is_decided_in_this_method": false, "net_moment_μB_per_formula_unit": 5.0, "dimensions_of_bonding": 3, "is_polar": false, "nearest_neighbours_Å": {"As–O": 1.84, "Rh–O": 1.95, "Co–O": 2.09}, "neighbours": {"Co": "6 O at 2.09 Å [CoO₆ octahedron]", "Rh": "6 O at 1.95 Å [RhO₆ octahedron, angles 79 to 96°]", "As": "6 O at 1.84 Å [AsO₆ octahedron, angles 85 to 93°]", "O": "1 As at 1.84 Å, 1 Rh at 1.95 Å and 1 Co at 2.09 Å"}, "shortest_distances_of_other_pairs_Å": {"Co–Rh": 3.59}, "lowest_mixture_of_other_formulas": [{"formula": "CoAs2O6", "space_group": "P-31m", "share_of_atoms": 0.5, "formation_energy_eV_per_atom": -1.44, "structure_is_from": "the Materials Project"}, {"formula": "RhO2", "space_group": "P4_2/mnm", "share_of_atoms": 0.333, "formation_energy_eV_per_atom": -1.055, "structure_is_from": "the Materials Project"}, {"formula": "Co3O4", "space_group": "Fd-3m", "share_of_atoms": 0.13, "formation_energy_eV_per_atom": -1.309, "structure_is_from": "the Materials Project"}, {"formula": "O2", "share_of_atoms": 0.037}], "energy_above_that_mixture_meV_per_atom": 78}, "structure": {"cell": {"a": 4.949, "c": 8.677}, "sites": [["Co", "2b", 0, 0, 0], ["Rh", "2c", "1/3", "2/3", 0.25], ["As", "2d", "2/3", "1/3", 0.25], ["O", "12i", 0.0184, 0.3606, 0.6342]], "relaxed_in": "r²SCAN+U (U = 2.3 eV on Co)", "before_relaxation": {"source": "a calculated one from the Alexandria database", "space_group": "P-31c", "cell": {"a": 5.021, "c": 8.768}, "sites": [["Co", "2b", 0, 0, 0], ["Rh", "2c", "1/3", "2/3", 0.25], ["As", "2d", "2/3", "1/3", 0.25], ["O", "12i", 0.0175, 0.3588, 0.6335]]}}, "notes_on_the_results": {"notes": ["The states at the Fermi level are averaged over about 0.1 eV. Its bands overlap so little that this average may be what gives it most of them, so they and the Sommerfeld coefficient are only rough.", "Through its 6 O, Co shares corners with 6 Rh and 6 As. Through its 6 O, Rh shares edges with 3 As, and corners with 6 Co. Through its 6 O, As shares edges with 3 Rh, and corners with 6 Co.", "The formation energy is relative to Co's fitted energy, fcc Rh, black As (not its usual form) and O₂'s fitted energy.", "The magnetic order is undecided, since the lowest states are too close to rank with confidence.", "The Co and Rh ions lie on a symmetry axis and, by a rough count from the net moment, may have their d level partly filled, and no run started from a Jahn–Teller distortion that alternates from ion to ion. So r²SCAN+U could have missed a gap that needs such a distortion, or an order of the orbitals or charges.", "Occupations of the d shells' natural orbitals, out of 1 for each spin, with U = 2.3 eV on Co: Co, majority 1.00 × 3, 0.99 × 2 and minority 0.93 × 2, 0.11 × 2, 0.06.", "The electrons with a U may settle in several states, and this is the lowest that a search found in this cell.", "Any gap is under 0.05 eV, as the valence and conduction bands touch or nearly do. They are at most 0.02 eV apart.", "The crystal comes out as a metal with its U, which suits insulators: a U favours moments, and an order of charges or orbitals that would open a gap can be missed."]}, "run_times": {"relaxation_and_ground_state": ["The learned potential PET-OMat, first guess at the structure, which DFT may not use (18 atoms): 10 s on 4 vCPUs (AMD EPYC).", "r²SCAN+U single point, 9 runs (18 atoms): from 8 s (48 k-points, spin-polarised, light settings) to 27 s (192 k-points, spin-polarised, light settings) on 4 vCPUs (AMD EPYC), summing to 2.4 min.", "r²SCAN+U single point, 15 runs (spin-polarised): from 12 s (18 atoms, 320 k-points) to 1.9 min (72 atoms, 48 k-points, light settings) on 16 vCPUs (AMD EPYC), summing to 9.3 min.", "r²SCAN+U search for the lowest filling of the orbitals, 2 runs (18 atoms, 18 k-points, spin-polarised, light settings): 10 to 92 s each on 4 vCPUs (AMD EPYC).", "r²SCAN+U relaxation, 7 runs: from 10 s (18 atoms, 320 k-points, 2 steps) to 63 s (36 atoms, 75 k-points, spin-polarised, 6 steps) on 16 vCPUs (AMD EPYC), summing to 3.0 min.", "r²SCAN+U single point with band energies, 5 runs (18 atoms, 294 k-points, spin-polarised): from 14 s (bands at 19 k-points) to 55 s (bands at 480 k-points) on 16 vCPUs (AMD EPYC), summing to 2.1 min.", "Together these used 4.1 vCPU-hours."]}}